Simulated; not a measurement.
{"property": "capture of carriers at a defect's level", "host": "Hf₀.₅Zr₀.₅O₂ in hafnia's polar orthorhombic form, with Hf and Zr in alternate (001) planes", "formula": "HfZrO4", "space_group": "Pc", "defect": "Si on a site of Hf next to Ta on a site of Hf", "symbol": "Si_Hf–Ta_Hf", "level": "(0/-1)", "method": "Every value is calculated by DFT, and not measured, in our plane-wave PAW DFT code. Each is under its method's name: the screened hybrid HSE06; DD-r²SCAN, which is r²SCAN with a share of 1/ε∞ = 0.205 of unscreened exact exchange; the middle-range hybrid HISS; or plain r²SCAN, whose gap is too narrow. The cell has 144 sites, on r²SCAN's lattice, with one mean-value k-point and smooth cutoffs centred on 510 eV (HSE06 and HISS) and 540 eV (DD-r²SCAN and r²SCAN). Each charge's start came from a search of many sites, shapes and spins in r²SCAN and HSE06, on an earlier build. HSE06 relaxed those starts. To find two states that a downhill path joins, one charge's structure is then given the other charge and relaxed. Each method relaxed both states at those spins, and followed each along the line through the minima, with closed shells kept unpolarised. Lower electronic states were searched for at both minima's structures, and not at the other points. The points take a looser SCF tolerance than the default, which moved a test's energy by under 0.2 meV. Where the carrier leaves its orbital on the defect, the difference of the two curves is extended as a straight line. Levels have Kumagai and Oba's correction (Phys. Rev. B 89, 195205), and count from that method's own band edges. The ions beyond the cell are added, as a second vibration that a point charge displaces, to the relaxation energies, Huang–Rhys factors, light, barriers and cross-sections. Cross-sections follow Alkauskas, Yan and Van de Walle (Phys. Rev. B 90, 075202), on each method's anharmonic curves. All take HSE06's electron–phonon coupling with the bands within 26 meV of the edge, uncorrected for the cell's charge, and a point charge's Sommerfeld factor at HSE06's harmonic mean mass. That analysis is by our own code. There is no spin–orbit coupling, dispersion term, vibrational entropy or narrowing of the gap by vibrations.", "lab_check": {"result": "This kind missed most of the marks that were set before it was compared with measurements. Only its levels passed. The figures are HSE06's, mostly for Si, Ge and GaN, and no gate oxide or silicon nitride was checked.", "levels": "Passed in HSE06 and DD-r²SCAN, and missed in the other two. 55 of 57 were found, and missed by 0.13 eV on average (10% of the gap), and by up to 0.67. DD-r²SCAN's missed by 0.13, HISS's by 0.18 and r²SCAN's by 0.28. Differences within a host missed by 0.14 eV, which is 90% of their mean size, though those over 0.2 eV had the right sign in 93% of pairs. The only three in oxides (Ga₂O₃ and ZnO) were all about 0.4 eV too shallow (34 to 71% of their depth). HSE06's gaps of GaN and AlN are 8% too narrow, and the other hybrids' 5 to 16% too wide. Oxides' gaps may be further off.", "relaxation_energies": "Missed. 20 were too large by 0.17 eV on average (53% of the measured mean), as an offset and not a factor, and the other hybrids' were larger still. In GaN about 0.07 eV of that comes from how the measured ones are defined. Changes within a host were good to 28%, and those over 0.1 eV had the right sign in 96% of pairs. Ten phonon energies were 37% too low, largely as they leave out the ions beyond the cell.", "light": "Missed. All 16 energies were too low, by 0.45 eV on average (17%; DD-r²SCAN's missed by 12% and HISS's by 11%) and by up to 1.3 in ZnO, though changes over 0.2 eV within a host all had the right sign. Ten widths in GaN were within 11% on average, but their order was unreliable.", "cross_sections": "Missed badly. 30 of 44 got a value. The 16 that release under three times their relaxation energy were off by a median factor of 10, and by up to 10⁵. The other 14 were off by a median factor of about 6,000, and by up to 10¹⁰ or more, nearly all too low, as were all 7 at attractive centres.", "barriers": "Missed. The cross-sections' own had a value for only 11, which missed by 0.02 eV on average, or as much as their size. Of the 16 classical barriers on the curves, 8 were under 0.1 eV, and the rest were 0.12 to 2.3 eV. So a high barrier or a small cross-section here doesn't show that the real capture is slow."}, "known_error": "A random sample, of 69 levels of 25 defects, was repeated in HSE06 in a cell about twice as large, at one k-point. In gaps over 2 eV the levels moved by 0.3% of the gap on average, the relaxation energies by 1.5% of their mean and the barriers by 5% of theirs. In narrower gaps those were 1.3%, 7% and 27%, the last mostly in a few cases. Cross-sections typically moved under twofold, but at worst by over 10⁵ (in Ge). By the later, fuller set of those repeats, about one in nine distances between the minima, and one in seven Huang–Rhys factors, moved by 10% or more. Searching 26 crossings in all coordinates changed their barriers by about 20% of their mean, and lowered 5 by over 0.1 eV. In a small cell, VASP's HSE06 repeated 172 sums of the two relaxation energies to 0.3% of their mean in the wider gaps, and to 0.5% in the narrower. In one more it ended in another electronic state, and was 55% higher. A barrier that rests on an extended curve is rough. Searching 61 defects again, with three times the random moves, found a lower state at 7 of their 183 stable charges (4%).", "definitions": "Q is the mass-weighted distance along the straight line from the higher charge's minimum (x = 0) to the lower's (x = 1). A charge's relaxation energy is its energy at the other's structure above its own minimum. Its phonon energy is from the cell's curvature along Q about that minimum, and its Huang–Rhys factor counts the phonons in its relaxation. A barrier on the curves is the least classical energy at which the two states meet, with the carrier at its band's edge. Tunnelling or a crossing off the line can make a real activation energy far lower, and a repulsive centre's field adds to it. Marcus's is (released − λ)²/4λ, for the mean relaxation energy λ, where the two are within twofold. A capture is inverted if it releases more than the final charge's relaxation energy. Light's energies are vertical ones, between the level and that band's edge. They're given where they lie in the gap and both charges keep the carrier on the defect, and don't show that it glows. A width is at half height, for a Gaussian. It takes one vibration along the line for all those in the cell, and so is narrower than they would give wherever soft and stiff ones both take part. A cross-section is for direct capture by many phonons alone, into one final structure, and is the coefficient over √(3kT/m), with the density-of-states mass. It leaves out capture through excited or hydrogen-like states, other vibrations, Auger capture and light, so a real one can be far larger. The carrier is taken to be in its band, though many oxides trap holes by themselves. A host's atom between the sites, with an empty site beside it, has sometimes just swung aside by about 1 Å, with its bonds whole. A small v is a vacancy.", "notes_with_values_in_HSE06_unless_they_name_another_method": ["In this host HSE06 traps a hole with no defect, about 0.35 eV from its band's edge. So a defect binds one only by as much as its level is deeper than that.", "Some of these results are doubtful; see the notes after them."], "band_gap_eV": {"HSE06": 5.62, "DD-r²SCAN": 6.33, "HISS": 6.49, "r²SCAN": 4.47}, "level_above_valence_band_eV": {"HSE06": 4.67, "DD-r²SCAN": 5.22, "HISS": 5.48, "r²SCAN": 3.96}, "distance_between_the_minima_u½Å": {"HSE06": 2.96, "DD-r²SCAN": 3.16, "HISS": 2.94, "r²SCAN": 3.13}, "longest_move_of_an_atom_Å": {"HSE06": 0.24, "DD-r²SCAN": 0.25, "HISS": 0.23, "r²SCAN": 0.26}, "part_of_each_relaxation_energy_from_ions_beyond_the_cell_eV": 0.29, "states": [{"charge": 0, "net_spin_μB": 1, "structure_in_HSE06": "One Si lies 0.62 Å from a 7-fold site of Hf, with 3 O at 1.66 to 1.70 Å. One Ta lies on a 7-fold site of Hf, with 7 O at 1.96 to 2.21 Å. Those two atoms are 3.78 Å apart.", "relaxation_energy_eV": {"HSE06": 1.36, "DD-r²SCAN": 1.45, "HISS": 1.51, "r²SCAN": 1.24}, "phonon_energy_meV": {"HSE06": 32, "DD-r²SCAN": 32, "HISS": 35, "r²SCAN": 29}, "Huang_Rhys_factor": {"HSE06": 37.0, "DD-r²SCAN": 40.0, "HISS": 38.0, "r²SCAN": 36.0}}, {"charge": -1, "net_spin_μB": 0, "structure_in_HSE06": "One Si lies 0.50 Å from a 7-fold site of Hf, with 3 O at 1.73 to 1.80 Å. One Ta lies on a 7-fold site of Hf, with 7 O at 1.92 to 2.19 Å. Those two atoms are 3.76 Å apart.", "relaxation_energy_eV": {"HSE06": 1.0, "DD-r²SCAN": 1.06, "HISS": 1.16, "r²SCAN": 0.81}, "phonon_energy_meV": {"HSE06": 29, "DD-r²SCAN": 28, "HISS": 31, "r²SCAN": 24}, "Huang_Rhys_factor": {"HSE06": 29.0, "DD-r²SCAN": 31.0, "HISS": 31.0, "r²SCAN": 25.0}}], "electron_capture": {"reaction": "Si_Hf–Ta_Hf(0) + e⁻ → Si_Hf–Ta_Hf(-1)", "centre": "neutral", "energy_released_eV": {"HSE06": 0.95, "DD-r²SCAN": 1.11, "HISS": 1.01, "r²SCAN": 0.51}, "barrier_on_the_curves_eV": {"HSE06": 0.0, "DD-r²SCAN": 0.0, "HISS": 0.01, "r²SCAN": 0.04}, "Marcus's_barrier_eV": {"HSE06": 0.01, "DD-r²SCAN": 0.0, "HISS": 0.02, "r²SCAN": 0.06}, "absorbed_light_that_frees_the_carrier_eV": {"HSE06": 2.31, "DD-r²SCAN": 2.55, "HISS": 2.53, "r²SCAN": 1.75}, "direct_multiphonon_cross_section_at_300_K_cm²": {"HSE06": 8.9e-15, "DD-r²SCAN": 1e-14, "HISS": 6.4e-15, "r²SCAN": 2.8e-15}, "its_range_among_the_hybrids_in_decades": 0.2, "in_HSE06": {"coupling_eV_per_u½Å": 0.018, "coupling_taken_at": "Si_Hf–Ta_Hf(-1)", "Sommerfeld_factor_at_300_K": 1.0, "coefficient_at_300_K_cm³_per_s": 7.7e-08, "cross_section_cm²": {"150 K": 1.4e-14, "450 K": 6.4e-15}, "its_activation_energy_near_300_K_eV": -0.02}}, "hole_capture": {"reaction": "Si_Hf–Ta_Hf(-1) + h⁺ → Si_Hf–Ta_Hf(0)", "centre": "attractive", "energy_released_eV": {"HSE06": 4.67, "DD-r²SCAN": 5.22, "HISS": 5.48, "r²SCAN": 3.96}, "barrier_rests_on_an_extended_curve_in": "HSE06", "barrier_on_the_curves_eV": {"DD-r²SCAN": "over 2.5", "HISS": "over 2.5"}, "Marcus's_barrier_eV": {"HSE06": "over 2.5", "DD-r²SCAN": "over 2.5", "HISS": "over 2.5", "r²SCAN": 2.09}, "emitted_light_eV": {"HSE06": 3.3, "DD-r²SCAN": 3.78, "HISS": 3.97, "r²SCAN": 2.72}, "its_width_at_0_K_eV": {"HSE06": 0.58, "DD-r²SCAN": 0.59, "HISS": 0.61, "r²SCAN": 0.55}, "absorbed_light_that_frees_the_carrier_eV": {"DD-r²SCAN": 6.28}, "doubts_on_the_cross_section": "In HSE06 the capture releases over three times its relaxation energy, where one vibration gives far too little, and other routes usually take over. An attractive centre often captures much faster through its hydrogen-like states.", "direct_multiphonon_cross_section_at_300_K_cm²": {"HSE06": "under 1e-24", "DD-r²SCAN": "under 1e-24", "HISS": "under 1e-24", "r²SCAN": "under 1e-24"}, "in_HSE06": {"coupling_eV_per_u½Å": 0.021, "coupling_taken_at": "Si_Hf–Ta_Hf(0)", "Sommerfeld_factor_at_300_K": 9.0}}, "agreement_between_methods": {"the_level_lies": {"in the gap's upper half": "HSE06, DD-r²SCAN, HISS and r²SCAN"}, "the_lower_barrier_on_the_curves_is": {"the electron's": "HSE06, DD-r²SCAN, HISS and r²SCAN"}, "the_electron's_capture_is": {"not inverted": "HSE06, HISS and r²SCAN", "inverted": "DD-r²SCAN"}, "the_hole's_capture_is": {"inverted": "HSE06, DD-r²SCAN, HISS and r²SCAN"}, "range_of_λ_among_the_hybrids_as_percent_of_its_mean": 12}, "atoms_in_HSE06": {"orbital_that_takes_the_carrier": "By Löwdin's projections at x = 0.5 and one k-point, which can make like atoms differ, it has 57% on Si1 (mostly s) and 6% on Ta1 (mostly d), and 2% on the half of the atoms that is furthest from the defect.", "bonds_and_near_distances_that_change_most_Å_from_0_to_-1": ["O2–Si1 1.681 → 1.800", "O3–Si1 1.699 → 1.786", "Zr3–O1 2.247 → 2.172", "O13–Zr1 2.217 → 2.291", "Zr2–O3 2.236 → 2.164", "O1–Si1 1.662 → 1.732"], "columns": "atom | place at x = 0, in Å from the defect's middle | move to x = 1, in Å | moments at x = 0 and 1, in μB | Bader charges likewise", "nearest_atoms": ["Si1 | -1.21 1.45 0.06 | -0.03 -0.12 -0.17 | 0.55 0.00 | 2.52 1.91", "Ta1 | 1.21 -1.45 -0.06 | 0.05 -0.02 0.01 | 0.03 0.00 | 3.10 3.07", "O1 | -2.22 2.59 -0.62 | 0.02 0.09 -0.03 | 0.07 0.00 | -1.55 -1.53", "O2 | -0.90 1.90 1.65 | 0.02 -0.01 -0.08 | 0.04 0.00 | -1.55 -1.51", "O3 | 0.26 1.87 -0.69 | 0.07 0.04 -0.06 | 0.06 0.00 | -1.55 -1.52", "O5 | -0.03 -0.59 1.23 | 0.01 -0.05 -0.02 | 0.02 0.00 | -1.31 -1.30", "O6 | -0.09 -0.76 -1.39 | 0.17 -0.16 -0.06 | 0.03 0.00 | -1.32 -1.31", "O7 | 2.28 -0.11 -1.24 | 0.06 0.03 0.00 | 0.00 0.00 | -1.35 -1.36", "O8 | 2.93 -2.45 -0.72 | 0.02 -0.01 -0.01 | 0.00 0.00 | -1.36 -1.37", "O9 | 1.75 -2.50 1.73 | 0.03 -0.02 0.03 | 0.00 0.00 | -1.35 -1.35", "O10 | 2.49 -0.17 1.21 | 0.01 -0.01 0.00 | 0.00 0.00 | -1.37 -1.37", "Zr1 | -1.77 3.60 2.55 | 0.02 -0.06 -0.04 | 0.01 0.00 | 2.75 2.74", "Zr2 | 0.88 0.82 -2.56 | 0.00 0.01 0.03 | 0.01 0.00 | 2.75 2.74", "Zr3 | -1.72 3.58 -2.58 | -0.01 0.00 0.01 | 0.01 0.00 | 2.74 2.73", "O13 | -3.02 4.93 3.81 | 0.00 0.00 0.00 | 0.00 0.00 | -1.39 -1.39"]}, "curves_in_HSE06": {"columns": "x | Q in u½Å | the cell's energy in eV above its own minimum, of Si_Hf–Ta_Hf(0) | of Si_Hf–Ta_Hf(-1). Brackets mark a point that the curve leaves out, as one charge's electrons are changing their state there or before it, and a dash one that wasn't obtained.", "points": ["-1.54 | -4.56 | 2.577 | –", "-1.12 | -3.32 | 1.392 | (2.663)", "-0.73 | -2.17 | 0.600 | (1.862)", "-0.36 | -1.06 | 0.142 | 1.221", "0.00 | 0.00 | 0.000 | 0.717", "0.25 | 0.74 | 0.069 | 0.426", "0.50 | 1.48 | 0.274 | 0.199", "0.75 | 2.22 | 0.611 | 0.052", "1.00 | 2.96 | 1.076 | 0.000", "1.41 | 4.19 | 2.112 | 0.154", "1.81 | 5.37 | 3.392 | 0.609", "2.22 | 6.58 | 4.961 | 1.403", "2.65 | 7.85 | (6.808) | 2.598"]}, "host_crystal": {"primitive_cell_Å": ["0.0000 5.0511 0.0000", "-0.0077 0.0000 5.0781", "5.2654 0.0000 -0.0080"], "supercell_matrix": [[-2, 1, -1], [1, -2, -1], [-1, -2, 1]], "nearest_image_Å": 12.5, "means_over_directions_in_r²SCAN": {"optical_permittivity": 4.88, "static_permittivity": 23.6, "mean_longitudinal_optical_phonon_meV": 83}, "masses_of_one_band_and_valley_in_HSE06": {"electron": {"density_of_states": 1.8, "harmonic_mean": 1.8}, "hole": {"density_of_states": 2.5, "harmonic_mean": 1.7}}}, "notes_on_the_results": {"notes_with_values_in_HSE06_unless_they_name_another_method": ["This Si_Hf–Ta_Hf(0) lies 0.06 eV above the lowest that was found at that charge, and so is metastable. The level between the two charges' lowest states is at 4.73 eV from the valence band's edge.", "Si_Hf–Ta_Hf(0) is never the lowest charge (a negative U), by at least 0.08 eV: +1 and -1 are equal at 4.81 eV from the valence band's edge.", "At the other charge's structure Si_Hf–Ta_Hf(-1) has a lower electronic state than the one whose values are given: by 0.15 eV in DD-r²SCAN (net spin 0 μB) and 0.21 eV in HISS (net spin 0 μB)."]}, "run_times": ["HSE06 relaxation and search for lower electronic states in our DFT code, 4 runs (144 atoms): 32 to 74 s each on one H100.", "HSE06 in our DFT code: both charges' relaxations, the points of both curves, and the searches for lower electronic states (144 atoms): 283 s on one H100.", "HSE06 relaxation of the perfect supercell, and band edges in the primitive cell, in our DFT code (144 atoms): 24 s on one H200.", "HSE06 electron–phonon couplings with the band edges in our DFT code (144 atoms): 151 s on one H100.", "DD-r²SCAN in our DFT code: both charges' relaxations, the points of both curves, and the searches for lower electronic states (144 atoms): 395 s on one H100.", "DD-r²SCAN relaxation of the perfect supercell, and band edges in the primitive cell, in our DFT code (144 atoms): 24 s on one H200.", "HISS in our DFT code: both charges' relaxations, the points of both curves, and the searches for lower electronic states (144 atoms): 380 s on one H100.", "HISS relaxation of the perfect supercell, and band edges in the primitive cell, in our DFT code (144 atoms): 34 s on one H200.", "r²SCAN in our DFT code: both charges' relaxations, the points of both curves, and the searches for lower electronic states (144 atoms): 1,214 s on 32 vCPUs (Intel Xeon 6975P-C).", "r²SCAN relaxation of the perfect supercell, and band edges in the primitive cell, in our DFT code (144 atoms): 17 s on 32 vCPUs (AMD EPYC)."]}